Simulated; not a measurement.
{"formula": "LiTlTcBr6", "space_group": "P-31c", "property": "relaxed structure and formation energy", "method": {"name": "r²SCAN+rVV10", "program": "our DFT code"}, "notes": ["A learned potential took the relaxation's first steps, and DFT finished it. No distortion of lower symmetry was looked for, except any that an order of spins or orbitals brings, so the crystal may be unstable against one.", "The values with spin–orbit coupling rest on a further run, with no atom moved and the spins started along c. All the others leave it out. In our tests on six compounds, our DFT code and VASP differed by 0.01 eV per atom on average in the coupling's effect on the formation energy.", "The hull is built from a list of measured and predicted phases of these elements, in the same method. Most of those were relaxed by a learned potential and then loosely by DFT, which in a few left the potential's cell as it was.", "In our tests the cohesive energies of 22 transition metals missed by 0.4 eV per atom on average, and a compound carries its elements' errors in proportion.", "Without spin–orbit coupling, which lowers free atoms of Tl, Pb, Bi and Po, the cohesive energy is too high.", "The density takes Tc's mass number as 98.", "The formation energy is relative to bcc Li, hcp Tl, hcp Tc and solid Br₂.", "Our list of phases has no other structure of this formula, so none was compared.", "Technetium has no stable isotope, so this crystal is radioactive.", "Its gap is called direct or indirect in the zone of the magnetic cell, which is twice as large as the crystal's primitive cell and folds its bands.", "Without a U, the gap in r²SCAN+rVV10 of a compound with moments on an open d shell can be several times too narrow.", "r²SCAN+rVV10 can choose the wrong magnetic order, or give one to a crystal that really has none."], "values": {"formation_energy_eV_per_atom": -0.907, "energy_above_hull_meV_per_atom": 60, "cohesive_energy_eV_per_atom": 3.08, "band_gap_eV": 1.38, "gap_is_direct": true, "least_direct_gap_eV": 1.38, "density_g_per_cm3": 4.74, "volume_Å3_per_atom": 30.7, "magnetic_order": "antiferromagnetic", "kind_of_order_is_decided_in_this_method": true, "net_moment_μB_per_formula_unit": 0.0, "formation_energy_with_spin_orbit_eV_per_atom": -0.885, "band_gap_with_spin_orbit_eV": 1.32, "dimensions_of_bonding": 3, "is_polar": false, "nearest_neighbours_Å": {"Tc–Br": 2.52, "Li–Br": 2.69, "Tl–Br": 3.21}, "neighbours": {"Li": "6 Br at 2.69 Å [LiBr₆ octahedron, angles 79 to 96°]", "Tl": "6 Br at 3.21 Å [TlBr₆ octahedron, angles 85 to 95°]", "Tc": "6 Br at 2.52 Å [TcBr₆ octahedron, angles 86 to 96°]", "Br": "1 Tc at 2.52 Å, 1 Li at 2.69 Å and 1 Tl at 3.21 Å"}, "shortest_distances_of_other_pairs_Å": {"Li–Tc": 3.92}, "lowest_mixture_of_other_formulas": [{"formula": "Li2TcBr6", "space_group": "R-3", "share_of_atoms": 0.5, "formation_energy_eV_per_atom": -1.119, "structure_is_from": "our own calculations"}, {"formula": "Tl2TcBr6", "space_group": "Fm-3m", "share_of_atoms": 0.5, "formation_energy_eV_per_atom": -0.815, "structure_is_from": "OQMD"}], "energy_above_that_mixture_meV_per_atom": 60}, "structure": {"cell": {"a": 6.786, "c": 13.854}, "sites": [["Li", "2c", "1/3", "2/3", 0.25], ["Tl", "2b", 0, 0, 0], ["Tc", "2d", "2/3", "1/3", 0.25], ["Br", "12i", 0.0189, 0.3791, 0.644]], "relaxed_in": "r²SCAN+rVV10", "before_relaxation": {"source": "a calculated one from the Alexandria database", "space_group": "P-31c", "cell": {"a": 6.918, "c": 14.334}, "sites": [["Li", "2c", "1/3", "2/3", 0.25], ["Tl", "2b", 0, 0, 0], ["Tc", "2d", "2/3", "1/3", 0.25], ["Br", "12i", 0.022, 0.3816, 0.6472]]}}, "notes_on_the_results": {"notes": ["Through its 6 Br, Li shares edges with 3 Tc, and corners with 6 Tl. Through its 6 Br, Tl shares corners with 6 Li and 6 Tc. Through its 6 Br, Tc shares edges with 3 Li, and corners with 6 Tl."], "on_the_method": {"known_error": "On compounds with a large volume per atom in our tests, it missed measured formation enthalpies by 0.06 eV per atom and volumes by 1.7% on average. Its competing phases and elements may have used any of our builds. Put on one zero, their energies agreed within 0.13 meV per atom in nine of ten, but about one magnetic run in fifty ended in another state."}}, "run_times": {"relaxation_and_ground_state": ["The learned potential PET-MAD, first guess at the structure, which DFT may not use (18 atoms): 19 s on 4 vCPUs (AMD EPYC).", "Our DFT code, r²SCAN+rVV10 single point, 4 runs (18 atoms, 32 k-points): from 16 s (light settings) to 31 s (spin-polarised, light settings) on 4 vCPUs (Intel Xeon), summing to 90 s.", "Our DFT code, r²SCAN+rVV10 single point, 4 runs (36 atoms, 16 k-points, spin-polarised, light settings): 5 to 9 s each on 16 vCPUs (AMD EPYC), summing to 30 s.", "Our DFT code, r²SCAN+rVV10 relaxation, 4 runs (spin-polarised): from 6 s (18 atoms, 75 k-points, 2 steps) to 42 s (18 atoms, 108 k-points, 2 steps) on 16 vCPUs, summing to 83 s.", "Our DFT code, r²SCAN+rVV10 single point with band energies, 3 runs (36 atoms, spin-polarised): from 41 s (6 k-points, bands at 11 k-points) to 74 s (54 k-points, bands at 62 k-points) on 16 vCPUs, summing to 3.1 min.", "Our DFT code, r²SCAN+rVV10+SOC single point with band energies (36 atoms, 6 k-points, bands at 11 k-points): 35 s on 16 vCPUs (AMD EPYC).", "Together these used 96 vCPU-minutes."]}}